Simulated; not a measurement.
{"formula": "C14H21NO3", "space_group": "P2_1", "property": "spin–orbit splittings at the band edges", "method": {"name": "r²SCAN with spin–orbit coupling", "program": "dft", "known_error": "In our tests on 11 semiconductors with no atom heavier than tellurium, r²SCAN's split-off energies were typically 5% under the measured ones (in Carrier and Wei, arXiv:cond-mat/0403409), while its gaps are usually too narrow, and its spin splittings have had only one test against measurement (Sakano et al., arXiv:1205.3005)."}, "notes": ["The bands, and so the gap, were made self-consistent with spin–orbit coupling, with no atom moved.", "Coordinates of k are in the reciprocal axes of the conventional cell.", "The remaining notes are on the crystal's structure and ground state.", "In a crystal of molecules, the gap in r²SCAN+rVV10 was typically 35 to 45% narrower than by G₀W₀ in our tests."], "values": {"r²SCAN_gap_without_the_coupling_eV": 3.8, "r²SCAN_gap_with_the_coupling_eV": 3.8, "valence_top_at": "Γ", "conduction_bottom_at": "zone-boundary point k = (0, 0, 0.5)", "valence_spin_splitting_meV": 0, "valence_spin_splitting_coefficient_α_eV_Å": "under 0.05", "conduction_spin_splitting_meV": 0, "conduction_spin_splitting_coefficient_α_eV_Å": "under 0.05"}, "structure": {"cell": {"a": 8.664, "b": 6.531, "c": 11.333, "beta": 104.48}, "sites": [["C", "2a", 0.0066, 0, 0.3341], ["C", "2a", 0.0295, 0.6175, 0.3259], ["C", "2a", 0.06, 0.2964, 0.6354], ["C", "2a", 0.1853, 0.0153, 0.3926], ["C", "2a", 0.1789, 0.3021, 0.101], ["C", "2a", 0.2087, 0.6316, 0.3822], ["C", "2a", 0.2252, 0.8003, 0.9725], ["C", "2a", 0.2492, 0.5919, 0.9993], ["C", "2a", 0.272, 0.837, 0.3512], ["C", "2a", 0.2852, 0.8873, 0.8824], ["C", "2a", 0.3372, 0.4736, 0.9371], ["C", "2a", 0.3696, 0.7701, 0.8164], ["C", "2a", 0.3953, 0.5636, 0.8458], ["C", "2a", 0.4299, 0.8686, 0.7174], ["H", "2a", -0.0156, 0.0137, 0.2347], ["H", "2a", 0.0168, 0.9717, 0.65], ["H", "2a", 0.0086, 0.6182, 0.2264], ["H", "2a", 0.0568, 0.6276, 0.6367], ["H", "2a", 0.0478, 0.2892, 0.5368], ["H", "2a", 0.1096, 0.2748, 0.1673], ["H", "2a", 0.1202, 0.2284, 0.0146], ["H", "2a", 0.1872, 0.2842, 0.6791], ["H", "2a", 0.1561, 0.8887, 0.0221], ["H", "2a", 0.2073, 0.0099, 0.4923], ["H", "2a", 0.2332, 0.6183, 0.4818], ["H", "2a", 0.2344, 0.1601, 0.3699], ["H", "2a", 0.2726, 0.5078, 0.3498], ["H", "2a", 0.2572, 0.8451, 0.2523], ["H", "2a", 0.2663, 0.0478, 0.8596], ["H", "2a", 0.2991, 0.2406, 0.1348], ["H", "2a", 0.3627, 0.3142, 0.9594], ["H", "2a", 0.4625, 0.4693, 0.7977], ["H", "2a", 0.4697, 0.8347, 0.5022], ["H", "2a", 0.489, 0.991, 0.3856], ["H", "2a", 0.5047, 0.7316, 0.3728], ["O", "2a", 0.1808, 0.5185, 0.0859], ["O", "2a", 0.4199, 0.0598, 0.7074], ["O", "2a", 0.4876, 0.753, 0.6486], ["N", "2a", 0.447, 0.8507, 0.4073]], "relaxed_in": "r²SCAN+rVV10", "starting_structure": "a measured one from the Crystallography Open Database"}, "ground_state": {"method": "r²SCAN+rVV10", "program": "dft", "energy_above_hull_meV_per_atom": 109, "magnetic_order": "none"}, "notes_on_the_results": {"notes": ["Without the coupling, neither edge is a threefold level that lies clear of the other bands, so no split-off energy is given.", "Spins at the valence edge: the band's two branches lie within 1 meV of each other. Near Γ they have no splitting that is linear in k, or one with a coefficient under 0.05 eV Å.", "Spins at the conduction edge: the band's two branches lie within 1 meV of each other. Near the zone-boundary point k = (0, 0, 0.5) they have no splitting that is linear in k, or one with a coefficient under 0.05 eV Å.", "The remaining notes are on the crystal's structure and ground state.", "Its volume ends 8% smaller than in the measured structure from which it began. The calculation leaves out thermal and zero-point expansion."]}, "run_times": {"this_property": ["r²SCAN single point, 2 runs (78 atoms): 10 s (18 k-points) and 46 s (72 k-points) on 16 vCPUs (Intel Xeon).", "r²SCAN single point with band energies, 2 runs (78 atoms, 18 k-points): 49 s (bands at 21 k-points) and 73 s (bands at 56 k-points) on 16 vCPUs (Intel Xeon).", "r²SCAN+SOC single point with band energies (78 atoms, 18 k-points, with a search for the band edges over many further k-points): 3.5 min on 16 vCPUs (Intel Xeon).", "Together these used 1.7 vCPU-hours."]}}